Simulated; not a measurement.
{"formula": "Cs3CeNd2S6", "space_group": "C2/m", "property": "refractive index and optical absorption", "method": {"name": "r²SCAN+rVV10 by independent particles, moved to HSE06's gap, without excitons, local fields, phonons or spin–orbit coupling", "program": "our DFT code", "known_error": "We have no test on magnets or with 4f electrons held in the core, and in our tests on 54 other crystals with direct gaps over 1.2 eV, it missed the refractive index measured below the gap by 3% on average."}, "notes": ["Spin–orbit coupling, which is left out, splits a partly filled f shell, and may change the gap and this spectrum markedly.", "The onsets share the error of HSE06's gap. We have no test on such magnets, and in our tests on 44 magnetic insulators of 3d metals HSE06 missed the measured gap by 0.7 eV on average.", "Coordinates of k are in the reciprocal axes of the conventional cell.", "The remaining notes are on the crystal's structure and ground state.", "Nd is calculated as trivalent, with its 4f electrons held in the core, so their moment and levels are left out. Its PAW file is pslibrary's, regenerated with an added f projector that was set by agreement with VASP.", "r²SCAN leaves the 4f electron of trivalent Ce at the Fermi level, which can make an insulator a metal. A partly filled 4f shell has several states in r²SCAN, and a calculation can end in one that is up to 0.1 eV per atom above the lowest.", "Beside the open 4f shell of trivalent Ce, Eu or Yb, the gap in r²SCAN+rVV10 usually opens at the 4f levels, and was 4 to 8 times too narrow in our tests on five oxides.", "r²SCAN+rVV10 can choose the wrong magnetic order, or give one to a crystal that really has none."], "caution": "Some of these results are doubtful; see the notes after them.", "structure": {"cell": {"a": 7.313, "b": 12.667, "c": 8.41, "beta": 106.85}, "sites": [["Cs", "2a", 0, 0, 0], ["Cs", "4g", 0, 0.3335, 0], ["Ce", "2d", 0, 0.5, 0.5], ["Nd", "4h", 0, 0.1666, 0.5], ["S", "4i", 0.2283, 0, 0.6884], ["S", "8j", 0.2301, 0.3327, 0.6883]], "relaxed_in": "r²SCAN+rVV10", "starting_structure": "a calculated one from the Alexandria database"}, "values": {"refractive_index_at_long_wavelengths": 2.02, "electronic_permittivity": 4.07, "refractive_index_at_589_nm": 2.07, "refractive_index_at_589_nm_by_polarisation": {"perpendicular to the ab plane": 2.02, "along b": 2.09, "along a": 2.09}, "birefringence_at_long_wavelengths": 0.063, "birefringence_at_589_nm": 0.074, "abbe_number": 25, "onset_of_direct_absorption_at_1_per_μm_eV": 3.18, "onset_above_band_gap_eV": 0.43, "onset_of_direct_absorption_at_10_per_μm_eV": 5.12, "direct_absorption_at_589_nm_per_μm": 0, "efficiency_of_an_ideal_solar_cell_0.5_μm_thick_by_direct_absorption_percent": 3.3}, "ground_state": {"method": "r²SCAN+rVV10", "program": "our DFT code", "energy_above_hull_meV_per_atom": 2, "magnetic_order_without_the_4f_moments_of_Nd": "ferromagnetic", "kind_of_order_is_decided_in_this_method": false}, "notes_on_the_results": {"notes": ["Every transition is moved up by 2.18 eV, which makes the least direct gap 2.76 eV, as in HSE06. That is also its band gap.", "The transition across r²SCAN+rVV10's least direct gap, at the zone-boundary point k = (0, 1, 0), is weak: its Kane energy 2|p|²/m is 0.01 eV, as a mean over polarisations. The first transition at that point whose mean Kane energy is 1 eV or more lies 2.29 eV higher.", "Direct absorption that is under 1 per μm, but can still matter in a thick piece, begins at the least direct gap of 2.76 eV.", "Some polarisation reaches 1 per μm at 3.14 eV, but from 3.36 to 4.99 eV none does, and only at 5.02 eV do they all. The first polarisation lies along b and the last along a, 90° apart. In between, the strongest absorption falls back to 0.32 per μm, at 4.58 eV.", "Up to 10 eV, the mean ε₂, smoothed by 0.1 eV, has peaks of 0.14 at 3.2 eV, 4.7 at 6.1 eV and 8.7 at 9.2 eV.", "Sunlight (AM1.5G) offers 3.5 mA/cm² above the band gap of 2.76 eV, of which a film 500 nm thick on a mirror, with no reflection at its front, absorbs 1.5. With only the radiative loss of a perfect absorber with that gap, a film's efficiency would be 3.3%. That is as uncertain as the absorption near the edge.", "The shift exceeds the gap that it corrects, so the strength of the absorption near the edge is uncertain. Where that absorption is strong, the index is uncertain too, even at long wavelengths. In a magnet one shift for all transitions is crude, and those within an ion's own shell, which colour many such crystals, are missing. The 4f electrons of Nd are held in the core, so every transition from or to them is missing, and the real crystal can absorb light below these onsets. r²SCAN+rVV10 misplaces the f levels of Ce, so the transitions from or to them are unreliable.", "A weaker band lies below the main absorption, and the onset at 1 per μm may be either's.", "The remaining notes are on the crystal's structure and ground state.", "The magnetic order is undecided, since the lowest states are too close to rank with confidence. The spins lie 7.3 Å or more apart and hardly couple, so they would be paramagnetic at all but the lowest temperatures."]}, "run_times": {"this_property": ["Our DFT code, HSE06 single point with band energies (12 atoms, 3×3×3 k-mesh, bands at 5 k-points, spin-polarised): 3.7 min on 16 vCPUs (AMD EPYC).", "Our DFT code, r²SCAN+rVV10 single point with independent-particle optics, 2 runs (12 atoms, 100 k-points, spin-polarised): 96 s (1 k-point for the optics, 42 empty bands) and 16 min (88 empty bands, k·p interpolation between the k-points) on 16 vCPUs (Intel Xeon).", "Together these used 5.6 vCPU-hours."]}}